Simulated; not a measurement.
{"material": "amorphous Si₆₉La₂₅Zr₆ oxide", "nominal_atomic_percent": {"La": 8.7, "O": 65.22, "Si": 24.0, "Zr": 2.09}, "how_its_cells_were_made": "The learned potential PET-MAD-S 1.6 cooled 6 melts of about 100 atoms (starting temperature 4100 to 4500 K) at 89 to 99 K/ps, with its pressure corrected to DFT's, to 45% of their starting temperature, and then to 300 K in a few ps. VASP, in r²SCAN+rVV10 without spin, then relaxed each glass's atoms and volume at 0 K. Springs kept the hot anions from pairing. So fast a quench leaves more disorder than a real glass has, and the composition may really crystallise or unmix.", "cells": 6, "density": {"method": "The volume that VASP's r²SCAN+rVV10 gave after the learned potential's quench.", "known_error": "It was 4% from the measured density (root mean square) in 45 oxide glasses and dense films.", "g_per_cm3": 3.62}, "thermal_conductivity": {"method": "Calculated by the harmonic theory of Allen and Feldman, in r²SCAN+rVV10 without spin, by our plane-wave PAW DFT code. That relaxed each cell's atoms again at its volume, to 0.003 eV/Å, and found its force constants by perturbation theory, at 500 eV and Γ. They were interpolated to 4×4×4 wavevectors, with the long-ranged forces of the Born charges. A mode's diffusivity sums its couplings to the others by the heat flux, and we gave that sum's delta function a Gaussian's standard deviation of 1.3 to 1.4 meV, which is four spacings of the lower half of the modes. The modes have Bose–Einstein statistics, and the structure is frozen at every temperature. Anharmonicity, the long free paths of sound waves, any electrons' heat and a film's interfaces are left out.", "known_error": "It usually reads low, and it failed its check on films. For about 55 bulk oxide glasses at room temperature, it gave a median 0.8 of the measured value, and 0.65 to 1.1 for eight in ten. About a quarter of those were measured as diffusivities, which we multiplied by our own heat capacities. For 19 oxide and nitride films the median was 0.8 too, but that range was 0.5 to 1.6, and it predicted the changes between one laboratory's films no better than assuming none. In–Zn and In–Ga–Zn oxides read 0.45 to 0.75, and no oxide of Hf or Zr could be checked. Other temperatures are nearly unchecked, and the cold values can be much lower still, as Si₃N₄'s was at 100 K.", "numerical_tests": "In tests on three to fourteen oxide cells each, other k-points, a higher cutoff or HSE06 moved the value at 300 K by under 2%. Twice the atoms moved Al₂O₃'s by 2%, and SiO₂'s by −1 ± 8%. VASP's force constants, with our own sum, agreed within 3% in two cells.", "cautions": ["Some of these results are doubtful; see the notes after them."], "at_300_k_w_per_m_k": 0.678, "its_standard_error_over_the_cells": 0.01, "by_cell_at_300_k_w_per_m_k": {"1": 0.648, "2": 0.665, "3": 0.717, "4": 0.701, "5": 0.709, "6": 0.627}, "thermal_diffusivity_at_300_k_mm2_per_s": 0.358, "by_temperature_w_per_m_k": {"100 K": 0.365, "150 K": 0.486, "200 K": 0.571, "250 K": 0.632, "300 K": 0.678, "400 K": 0.742, "500 K": 0.782, "600 K": 0.809}, "notes_on_the_results": {"cautions": ["In cells 1 and 4, some interpolated modes away from Γ are imaginary, and are left out."]}}, "minimum_thermal_conductivity": {"method": "Cahill and Pohl's formula, for comparison, with the speeds of sound from Voigt's averages of VASP's r²SCAN+rVV10 elastic constants. For those a learned potential proposed how the ions follow a strain.", "known_error": "For about 75 oxides and nitrides, the value at 300 K was a median 1.0 times the measured one, and 0.7 to 1.6 for eight in ten. Such cells' Young's moduli average about a fifth under the measured ones, so the speeds are probably a tenth low.", "longitudinal_and_transverse_speeds_km_per_s": [4.87, 2.72], "at_300_k_w_per_m_k": 0.88, "at_high_temperature_w_per_m_k": 0.97}, "thermodynamics": {"method": "Our harmonic sums over the same r²SCAN+rVV10 modes of our DFT code, at constant volume.", "known_error": "They weren't checked against measurements. They leave out anharmonicity, expansion, the glass transition and the configurational entropy.", "heat_capacity_j_per_g_k": {"100 K": 0.215, "150 K": 0.319, "200 K": 0.402, "250 K": 0.469, "300 K": 0.524, "400 K": 0.605, "500 K": 0.658, "600 K": 0.694}, "vibrational_entropy_at_300_k_j_per_k_and_mole_of_atoms": 17.2, "zero_point_energy_mev_per_atom": 90.3}, "vibrations": {"method": "Our sums over the same harmonic r²SCAN+rVV10 modes and Allen–Feldman diffusivities of our DFT code, with the cells pooled. A participation ratio is 1 where all atoms share a mode's energy equally.", "known_error": "They weren't checked against measurements. In four cells of various glasses, VASP's wavenumbers agreed within about 5 cm⁻¹ (root mean square). So small a cell describes the lowest band poorly, and overstates a localised mode's participation ratio.", "columns": ["per cent of the modes", "their mean diffusivity in mm²/s", "per cent of the conductivity at 300 K", "their mean participation ratio at Γ", "per cent of the infrared intensity at Γ, by the Born charges of every cell"], "by_wavenumber_per_cm": {"0 to 100": [8.9, 0.629, 23.7, 0.22, 0.9], "100 to 200": [15.1, 0.454, 28.1, 0.39, 3.6], "200 to 300": [13.2, 0.332, 16.7, 0.42, 5.2], "300 to 400": [12.3, 0.293, 12.3, 0.4, 6.5], "400 to 500": [11.9, 0.291, 10.2, 0.41, 10.2], "500 to 600": [6.8, 0.205, 3.5, 0.33, 5.5], "600 to 700": [4.1, 0.14, 1.1, 0.24, 3.3], "700 to 800": [5.2, 0.153, 1.3, 0.23, 4.3], "800 to 900": [3.5, 0.073, 0.3, 0.1, 7.5], "900 to 1000": [7.6, 0.141, 1.0, 0.15, 24.6], "1000 to 1100": [7.5, 0.238, 1.3, 0.21, 19.8], "1100 to 1200": [3.5, 0.215, 0.4, 0.09, 7.7], "1200 to 1300": [0.4, 0.163, 0.0, 0.02, 0.8]}}, "dielectric_response": {"method": "Perturbation theory in r²SCAN+rVV10 by our DFT code, on a shifted 2×2×2 mesh, with the ions' part from the harmonic modes at Γ. One soft mode can dominate that part in a cell, so these are medians over every cell.", "known_error": "These weren't themselves checked against measurements. In 356 oxide cells both constants were a median 2% above those of a method in VASP, whose static constant erred by about 25% against measured oxides. That one was 1.6 to 1.8 times too high for five of nine films with much La or Zr, and only 0.4 to 0.6 of the four highest measured constants, those of Nb₂O₅, SrTa₂O₆, LaLuO₃ and a bismuth borate.", "electronic_dielectric_constant": 2.8, "static_dielectric_constant": 9.62, "mean_born_charges_e": {"La": 3.92, "O": -1.87, "Si": 3.3, "Zr": 4.56}}, "run_times": ["r²SCAN+rVV10 relaxation, perturbation theory with a field and Allen–Feldman sums in our DFT code, 6 runs (98 to 103 atoms): 472 to 577 s each on 16 vCPUs (AMD EPYC, Intel Xeon)."]}